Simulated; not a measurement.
{"formula": "CsBr", "space_group": "Fm-3m", "property": "refractive index and optical absorption", "method": {"name": "r²SCAN+rVV10 by independent particles, moved to HSE06's gap, without excitons, local fields, phonons or spin–orbit coupling", "program": "dft", "known_error": "In our tests on 54 crystals with direct gaps over 1.2 eV, it missed the refractive index measured below the gap by 3% on average, while Abbe numbers were about a quarter too high, and absorption near the edge was often only half the measured."}, "notes": ["The onsets rest on HSE06's gap, which is too narrow in such halides, and leave out excitons, which lower a real edge and so take back part of that error. In our tests on five, that gap lay from 1.5 eV under the measured edge of absorption to 0.3 above it.", "The remaining notes are on the crystal's structure and ground state.", "The gap of a halide in r²SCAN+rVV10 is typically 25 to 35% too narrow, by our tests."], "caution": "Some of these results are doubtful; see the notes after them.", "values": {"refractive_index_at_long_wavelengths": 1.62, "electronic_permittivity": 2.62, "refractive_index_at_589_nm": 1.64, "abbe_number": 38, "onset_of_direct_absorption_at_1_per_μm_eV": 5.58, "onset_above_band_gap_eV": 0.01, "onset_of_direct_absorption_at_10_per_μm_eV": 6.11, "direct_absorption_at_589_nm_per_μm": 0, "efficiency_of_an_ideal_solar_cell_0.5_μm_thick_by_direct_absorption_percent": 0.0}, "measured": ["Measured on CsBr (Pm-3m): electronic permittivity 2.78 (square of refractive index).", "Measured on CsBr (Pm-3m): electronic permittivity 2.87.", "Measured on CsBr (CsCl type, Pm-3m): electronic permittivity 2.8 (infrared reflectivity oscillator fit).", "Measured on CsBr (Pm-3m): refractive index 1.7 (single crystal, Tl-activated).", "Measured on CsBr (Pm-3m): refractive index 1.669 (at 3000 nm).", "Measured on CsBr (Pm-3m): refractive index 1.66 (typical value)."], "structure": {"cell": {"a": 7.223}, "sites": [["Cs", "4a", 0, 0, 0], ["Br", "4b", 0.5, 0.5, 0.5]], "relaxed_in": "r²SCAN+rVV10", "starting_structure": "a calculated one from the Materials Project"}, "ground_state": {"method": "r²SCAN+rVV10", "program": "dft", "energy_above_hull_meV_per_atom": 42, "magnetic_order": "none"}, "notes_on_the_results": {"notes": ["Every transition is moved up by 0.70 eV, which makes the least direct gap 5.57 eV, as in HSE06. That is also its band gap.", "The transition across r²SCAN+rVV10's least direct gap, at Γ, is allowed: its Kane energy 2|p|²/m is 6.32 eV, as a mean over polarisations. That is summed over the 3 transitions within about 0.03 eV of the lowest.", "Up to 13 eV, the mean ε₂, smoothed by 0.1 eV, has peaks of 3.1 at 8.0 eV, 3.8 at 9.2 eV and 3.6 at 10.1 eV.", "Spin–orbit coupling, which is left out, narrows the least direct gap by 0.18 eV, and may move the onsets by as much.", "The remaining notes are on the crystal's structure and ground state.", "The crystal lies 42 meV per atom above another structure of this formula, a measured one (COD 9008788) in space group Pm-3m."]}, "run_times": {"this_property": ["HSE06 single point (2 atoms, 4×4×4 k-mesh): 5 s on 16 vCPUs (AMD EPYC).", "r²SCAN+rVV10 single point with independent-particle optics, 2 runs (2 atoms, 6×6×6 k-mesh): 5 s (1 k-point for the optics, 9 empty bands) and 10 s (17 empty bands, k·p interpolation between the k-points) on 4 vCPUs (AMD EPYC).", "Together these used 2.3 vCPU-minutes."]}}